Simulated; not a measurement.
{"formula": "CaCr2O4", "space_group": "Pmmn", "property": "band gap", "method": {"name": "HSE06, without phonons or spin–orbit coupling", "program": "dft", "known_error": "In our tests on 44 magnetic insulators of 3d metals, HSE06 missed the measured gap, mostly an edge of absorption, by 0.7 eV on average, and was usually too wide."}, "notes": ["Whether the gap is direct is judged in the zone of the magnetic cell, which is twice as large as the crystal's primitive cell and folds its bands.", "Excitations within a partly filled d shell can absorb light far below this gap.", "The remaining notes are on the crystal's structure and ground state.", "A real form can lie above another if it is made at high pressure or temperature. DFT can also misrank two forms, as r²SCAN puts rutile above anatase, and hcp Co above bcc.", "r²SCAN+U can choose the wrong magnetic order, or give one to a crystal that really has none."], "structure": {"origin_choice": 2, "cell": {"a": 5.852, "b": 11.034, "c": 5.075}, "sites": [["Ca", "2a", 0.25, 0.25, 0.1488], ["Ca", "2b", 0.25, 0.75, 0.4619], ["Cr", "4c", 0, 0, 0], ["Cr", "4e", 0.25, 0.0088, 0.5101], ["O", "4e", 0.25, 0.0985, 0.8439], ["O", "4e", 0.25, 0.5881, 0.18], ["O", "8g", 0.0031, 0.6006, 0.6647]], "relaxed_in": "r²SCAN+U (U = 1 eV on Cr)", "starting_structure": "a measured one from the Crystallography Open Database"}, "values": {"band_gap_eV": 4.73, "gap_type": "indirect", "least_direct_gap_eV": 4.78, "sizes_of_the_largest_moments_within_atomic_spheres_μB": {"Cr": 2.45}}, "measured": ["Measured on CaCr2O4 (Pnma): ordered moment 2.88 μB (for Cr, 1.5 K, neutron powder diffraction)."], "ground_state": {"method": "r²SCAN+U", "program": "dft", "energy_above_hull_meV_per_atom": 11, "band_gap_eV": 3.21, "magnetic_order": "antiferromagnetic"}, "notes_on_the_results": {"notes": ["The remaining notes are on the crystal's structure and ground state.", "The crystal lies 11 meV per atom above another structure of this formula, a measured one (COD 2002210) in space group Pnma."]}, "run_times": {"this_property": ["HSE06 single point with band energies (56 atoms, 8 k-points, bands at 7 k-points, spin-polarised): 2.0 min on 32 vCPUs (AMD EPYC)."]}}